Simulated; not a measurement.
{"formula": "MnRh2Ga4", "space_group": "P4/mmm", "property": "magnetic ground state among collinear orders", "method": {"name": "r²SCAN", "program": "dft", "known_error": "On metals of V to Ni other than oxides and halides in our tests, it told rightly whether a magnet has a net moment or is an antiferromagnet in 82 of 96, made strong magnets' net moments 14% too large on average, and gave moments to 13 of 22 that have no magnetic order. Its competing phases and elements may have used any of our builds. Put on one zero, their energies agreed within 0.13 meV per atom in nine of ten, but about one magnetic run in fifty ended in another state."}, "notes": ["The moments are spins alone, and a site's is that within a sphere whose radius is about 0.4 of its atom's shortest bond.", "A label such as Rh2 counts that element's sites, in the structure's order.", "Plain r²SCAN's moments in the antiferromagnetic metals that we tested were about right where the measured ones are large, but 1 to 2 μB too high where those are about 2 μB or less. Plain r²SCAN also gives moments, small or large, to many metals that have no magnetic order."], "caution": "Some of these results are doubtful; see the notes after them.", "structure": {"cell": {"a": 4.211, "c": 5.9}, "sites": [["Mn", "1a", 0, 0, 0], ["Rh", "1b", 0, 0, 0.5], ["Rh", "1c", 0.5, 0.5, 0], ["Ga", "4i", 0, 0.5, 0.2655]], "relaxed_in": "r²SCAN", "starting_structure": "a calculated one from the Alexandria database"}, "values": {"magnetic_order": "antiferromagnetic", "kind_of_order_is_decided_in_this_method": true, "net_moment_μB_per_formula_unit": 0.0, "site_moments_μB": {"Mn": [3.42, -3.42], "Rh2": [0.13, -0.13], "Ga": [0.04, -0.04]}, "list_of_orders": [{"order": "the ground state's order (spins opposed in none of the Mn–Mn pairs at 4.14 Å and all at 6.11 Å)", "energy_meV_per_magnetic_atom": -2.6}, {"order": "parallel spins", "energy_meV_per_magnetic_atom": 0}, {"order": "spins opposed in half of the Mn–Mn pairs at 4.14 Å and none at 6.11 Å", "energy_meV_per_magnetic_atom": 4.5}, {"order": "spins opposed in 1/4 of the Mn–Mn pairs at 4.14 Å and half at 6.11 Å", "energy_meV_per_magnetic_atom": 5.9}, {"order": "spins opposed in all of the Mn–Mn pairs at 4.14 Å and none at 6.11 Å", "energy_meV_per_magnetic_atom": 77}]}, "ground_state": {"method": "r²SCAN", "program": "dft", "energy_above_hull_meV_per_atom": 25}, "notes_on_the_results": {"notes": ["By their coarse meshes of k-points, the list's energies can be several meV off.", "Spins are parallel out to 4.21 Å, and opposed in all of the Mn–Mn pairs at 5.90 Å and in none at 5.96 Å. The spins form alternating (001) layers, 5.9 Å apart.", "This is the lowest state found from eight collinear starts. The list's distances and energies, per Mn, are from rougher runs with fewer k-points, on the structure relaxed from parallel spins. With the two compared states relaxed and with the full k-points, this state lies 13.4 meV per Mn below parallel spins. The list leaves out further states, from +10.8 up.", "This order ends lower than in the list, after a relaxation that strains the crystal by up to 3.5%."]}}